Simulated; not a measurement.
{"formula": "Tl2CS3", "space_group": "C2/c", "property": "spin–orbit splittings at the band edges", "method": {"name": "r²SCAN with spin–orbit coupling", "program": "dft", "known_error": "In our tests on 11 semiconductors with no atom heavier than tellurium, r²SCAN's split-off energies were typically 5% under the measured ones (in Carrier and Wei, arXiv:cond-mat/0403409), while its gaps are usually too narrow, and its spin splittings have had only one test against measurement (Sakano et al., arXiv:1205.3005)."}, "notes": ["The bands, and so the gap, were made self-consistent with spin–orbit coupling, with no atom moved.", "The crystal has an inversion, which with time reversal keeps every level twofold, so no band's spins are split.", "Coordinates of k are in the reciprocal axes of the conventional cell.", "The remaining notes are on the crystal's structure and ground state.", "The gap in r²SCAN+rVV10 is typically 20 to 30% too narrow, by our tests."], "caution": "The crystal's structure or ground state is in some doubt; see the notes after the results.", "values": {"r²SCAN_gap_without_the_coupling_eV": 1.69, "r²SCAN_gap_with_the_coupling_eV": 1.63, "valence_top_at": "near k = (0.19, 0.44, 0.21)", "conduction_bottom_at": "near k = (0.49, 0.26, −0.5)", "valence_spin_splitting_meV": 0, "valence_spin_splitting_coefficient_α_eV_Å": 0, "conduction_spin_splitting_meV": 0, "conduction_spin_splitting_coefficient_α_eV_Å": 0}, "structure": {"cell": {"a": 11.363, "b": 6.228, "c": 9.117, "beta": 118.25}, "sites": [["Tl", "8f", 0.1614, 0.3239, 0.1299], ["C", "4e", 0, 0.9544, 0.25], ["S", "4e", 0, 0.6782, 0.25], ["S", "8f", 0.1127, 0.0936, 0.4212]], "relaxed_in": "r²SCAN+rVV10", "starting_structure": "a calculated one from the Materials Project"}, "ground_state": {"method": "r²SCAN+rVV10", "program": "dft", "energy_above_hull_meV_per_atom": 90, "magnetic_order": "none"}, "notes_on_the_results": {"notes": ["Without the coupling, neither edge is a threefold level that lies clear of the other bands, so no split-off energy is given.", "The remaining notes are on the crystal's structure and ground state.", "The crystal's relaxation moved far from the starting structure."]}, "run_times": {"this_property": ["r²SCAN single point, 2 runs (12 atoms): 8 s (32 k-points) and 16 s (144 k-points) on 4 vCPUs (AMD EPYC).", "r²SCAN single point with band energies (12 atoms, 32 k-points, bands at 88 k-points): 7 s on 16 vCPUs (AMD EPYC).", "r²SCAN single point with band energies, 2 runs (12 atoms, 32 k-points): 12 s (bands at 30 k-points) and 14 s (bands at 54 k-points) on 4 vCPUs (AMD EPYC).", "r²SCAN+SOC single point with band energies (12 atoms, 32 k-points, with a search for the band edges over many further k-points): 11 s on 16 vCPUs (AMD EPYC).", "Together these used 8.1 vCPU-minutes."]}}